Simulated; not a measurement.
{"formula": "GaSb", "space_group": "F-43m", "property": "infrared spectrum", "method": {"name": "r²SCAN+rVV10, from the harmonic vibrations at Γ and the Born charges, with the response to a field in r²SCAN", "program": "dft", "known_error": "In our tests of r²SCAN on 200 measured infrared and Raman lines of 41 crystals, half of the frequencies were within 1.6% and nine in ten within 7%, soft ones worst, but no intensity was compared with a measurement."}, "notes": ["By symmetry, the optical modes are T2, seen in both Raman and infrared spectra.", "The lines are at their harmonic, transverse frequencies. Stability away from Γ wasn't calculated. Intensities are areas, averaged over directions and for a mole of the formula as it's written. A relative one has the largest as 100. Only the main shares of the kinetic energy are given.", "The values leave out spin–orbit coupling.", "The remaining notes are on the crystal's structure and ground state.", "Without spin–orbit coupling, a narrow gap in r²SCAN+rVV10 of a compound of Sb, Te, Hg or Tl can be too wide as well as too narrow.", "With spin–orbit coupling a gap in r²SCAN+rVV10 is usually too narrow, so it needn't be nearer the real one than the gap without."], "structure": {"cell": {"a": 6.104}, "sites": [["Ga", "4a", 0, 0, 0], ["Sb", "4c", 0.25, 0.25, 0.25]], "relaxed_in": "r²SCAN+rVV10", "starting_structure": "a calculated one from the Materials Project"}, "values": {"infrared_active_lines": 1, "strongest_line_cm-1": 227, "its_intensity_km_per_mol": 190, "total_intensity_km_per_mol": 190, "highest_polar_longitudinal_frequency_cm-1": 235, "lines": [{"frequency_cm-1": 227, "symmetry": "T2", "relative_intensity": 100, "raman_active": true, "kinetic_energy": "Ga 64%, Sb 36%"}]}, "measured": ["The measured highest Raman-active phonon that isn't an LO mode is 226 cm⁻¹, by Raman scattering, on a bulk sample (quoted by arXiv:cond-mat/0204031, 2002).", "A measured frequency includes anharmonicity, which a harmonic one leaves out, and a mode that the measurement doesn't see can lie higher.", "Measured: zone-centre LO phonon 28.7 meV (zincblende).", "Measured: zone-centre LO phonon 241 cm⁻¹ (zincblende, 4 K).", "Measured: zone-centre LO phonon 7.19 THz (cubic)."], "ground_state": {"method": "r²SCAN+rVV10", "program": "dft", "energy_above_hull_meV_per_atom": 0, "magnetic_order": "none"}, "notes_on_the_results": {"notes": ["The measured lines, matched by symmetry and order, are from Liu et al. (arXiv:1704.04770; at 300 K).", "The Born charges, as means over directions and each element's atoms, are 1.70 for Ga and −1.70 for Sb. A flat surface's strongest phonon polariton, at which the permittivity is −1, lies at 234 cm⁻¹."]}, "run_times": {"this_property": ["r²SCAN+rVV10 finite-difference Γ-point phonons with their ground state (2 atoms, 9×9×9 k-mesh): 76 s on 4 vCPUs (Intel Xeon).", "r²SCAN DFPT permittivity and Born charges with their ground state (2 atoms, 9×9×9 k-mesh, 12×12×12 k-mesh for the field's response in a reduced basis): 2.2 min on 4 vCPUs (Intel Xeon).", "Together these used 14 vCPU-minutes."]}}